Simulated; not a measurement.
{"material": "amorphous Hf₆₆Zr₃₄ oxide", "nominal_atomic_percent": {"Hf": 22.0, "O": 66.67, "Zr": 11.33}, "how_its_cells_were_made": "The learned potential PET-MAD-S 1.6 cooled 6 melts of about 100 atoms (starting temperature 4300 to 4500 K) at 95 to 290 K/ps, with its pressure corrected to DFT's, to 45% of their starting temperature, and then to 300 K in a few ps. VASP, in r²SCAN+rVV10 without spin, then relaxed each glass's atoms and volume at 0 K. Springs kept the hot anions from pairing. So fast a quench leaves more disorder than a real glass has, and the composition may really crystallise or unmix.", "cell": "Number 1 of 6. One cell's values scatter about the glass's.", "atoms_in_the_cell": {"Hf": 22, "O": 66, "Zr": 11}, "structure": {"method": "A learned potential's quench, last relaxed in r²SCAN+rVV10 by our DFT code.", "cubic_cell_side_angstrom": 10.612, "positions_angstrom": {"Hf": [[8.04, 6.05, 4.94], [9.24, 2.01, 1.67], [5.86, 9.41, 8.02], [0.97, 5.17, 8.74], [9.09, 10.24, 10.2], [2.7, 2.64, 2.87], [5.91, 3.64, 2.99], [8.94, 9.91, 3.33], [2.36, 8.2, 6.62], [0.5, 7.34, 3.51], [8.01, 6.31, 8.29], [3.57, 6.36, 2.97], [5.25, 8.33, 4.9], [0.96, 0.1, 7.93], [10.42, 4.56, 2.68], [3.62, 10.56, 10.18], [10.43, 7.55, 0.12], [1.37, 4.93, 5.44], [1.51, 2.49, 10.57], [6.25, 0.39, 2.43], [9.27, 2.51, 8.1], [3.23, 7.56, 9.75]], "O": [[4.98, 2.22, 5.96], [10.43, 6.42, 1.82], [4.8, 0.78, 8.59], [7.62, 8.35, 7.86], [7.19, 7.88, 5.22], [2.72, 0.94, 6.58], [10.02, 5.53, 4.43], [6.82, 4.3, 4.6], [8.7, 3.01, 6.14], [2.48, 0.76, 3.71], [0.52, 9.13, 6.76], [3.76, 6.43, 0.94], [2.63, 9.09, 0.58], [1.67, 5.51, 3.29], [2.27, 1.24, 9.13], [3.14, 3.4, 0.99], [4.82, 1.9, 3.21], [7.2, 9.06, 2.55], [5.0, 9.94, 3.59], [7.07, 2.55, 1.7], [9.24, 4.09, 1.09], [7.2, 10.25, 9.42], [10.37, 0.79, 3.1], [2.58, 9.25, 8.45], [0.12, 3.42, 9.38], [6.69, 5.6, 6.74], [5.96, 4.98, 1.44], [8.09, 4.28, 8.59], [2.47, 6.51, 7.82], [1.17, 3.18, 4.37], [4.79, 7.85, 7.12], [9.24, 10.54, 5.37], [1.55, 6.51, 10.23], [0.17, 9.22, 9.68], [1.33, 6.99, 5.39], [9.58, 0.43, 8.36], [7.95, 6.24, 2.89], [10.57, 1.08, 0.31], [5.09, 3.9, 7.78], [7.64, 0.88, 3.73], [8.35, 2.16, 10.11], [3.97, 4.31, 3.29], [4.04, 6.56, 5.11], [7.27, 6.21, 10.26], [0.28, 1.78, 6.85], [5.73, 3.35, 10.11], [9.13, 6.72, 6.6], [5.25, 0.57, 0.61], [9.23, 3.11, 3.45], [5.35, 7.3, 3.02], [3.0, 4.24, 6.42], [9.87, 6.32, 9.2], [5.68, 10.09, 6.14], [3.35, 9.24, 5.34], [7.21, 1.89, 7.83], [0.26, 4.64, 7.0], [4.82, 8.89, 9.74], [8.3, 0.23, 1.37], [0.03, 9.0, 2.16], [2.57, 1.0, 1.15], [2.35, 8.13, 3.05], [8.6, 8.31, 0.37], [0.85, 3.01, 1.84], [4.56, 6.11, 9.14], [2.66, 3.89, 9.19], [9.52, 8.21, 4.4]], "Zr": [[9.98, 1.88, 4.95], [4.3, 4.67, 10.57], [9.04, 8.77, 6.35], [1.8, 10.02, 2.26], [4.46, 5.73, 7.07], [6.96, 7.25, 1.62], [6.43, 1.46, 9.73], [3.52, 2.51, 7.55], [7.54, 4.21, 0.07], [6.64, 3.33, 6.56], [4.14, 0.56, 5.07]]}}, "density": {"method": "The volume that VASP's r²SCAN+rVV10 gave after the learned potential's quench.", "known_error": "It was 4% from the measured density (root mean square) in 45 oxide glasses and dense films.", "g_per_cm3": 8.32}, "thermal_conductivity": {"method": "Calculated by the harmonic theory of Allen and Feldman, in r²SCAN+rVV10 without spin, by our plane-wave PAW DFT code. That relaxed the cell's atoms again at its volume, to 0.003 eV/Å, and found its force constants by perturbation theory, at 500 eV and Γ. They were interpolated to 4×4×4 wavevectors, with the long-ranged forces of the Born charges. A mode's diffusivity sums its couplings to the others by the heat flux, and we gave that sum's delta function a Gaussian's standard deviation of 1.2 meV, which is four spacings of the lower half of the modes. The modes have Bose–Einstein statistics, and the structure is frozen at every temperature. Anharmonicity, the long free paths of sound waves, any electrons' heat and a film's interfaces are left out.", "known_error": "It usually reads low, and it failed its check on films. For about 55 bulk oxide glasses at room temperature, it gave a median 0.8 of the measured value, and 0.65 to 1.1 for eight in ten. About a quarter of those were measured as diffusivities, which we multiplied by our own heat capacities. For 19 oxide and nitride films the median was 0.8 too, but that range was 0.5 to 1.6, and it predicted the changes between one laboratory's films no better than assuming none. In–Zn and In–Ga–Zn oxides read 0.45 to 0.75, and no oxide of Hf or Zr could be checked. Other temperatures are nearly unchecked, and the cold values can be much lower still, as Si₃N₄'s was at 100 K.", "at_300_k_w_per_m_k": 0.92, "along_x_y_and_z_at_300_k_w_per_m_k": [0.836, 0.992, 0.933], "by_temperature_w_per_m_k": {"100 K": 0.434, "150 K": 0.616, "200 K": 0.753, "250 K": 0.851, "300 K": 0.92, "400 K": 1.01, "500 K": 1.05, "600 K": 1.08}}, "dielectric_response": {"method": "Perturbation theory in r²SCAN+rVV10 by our DFT code, on a shifted 2×2×2 mesh, with the ions' part from the harmonic modes at Γ. One soft mode can dominate that part in a cell.", "known_error": "These weren't themselves checked against measurements. In 356 oxide cells both constants were a median 2% above those of a method in VASP, whose static constant erred by about 25% against measured oxides. That one was 1.6 to 1.8 times too high for five of nine films with much La or Zr, and only 0.4 to 0.6 of the four highest measured constants, those of Nb₂O₅, SrTa₂O₆, LaLuO₃ and a bismuth borate.", "electronic_dielectric_constant": 4.61, "static_dielectric_constant": 23.6, "mean_born_charges_e": {"Hf": 5.02, "O": -2.54, "Zr": 5.21}}, "notes_on_the_results": {"remarks": ["1 of the 6 melts showed Bragg peaks at first, and ended amorphous only when cooled again, faster."]}, "run_times": ["r²SCAN+rVV10 relaxation, perturbation theory with a field and Allen–Feldman sums in our DFT code (99 atoms): 776 s on 16 vCPUs (AMD EPYC)."]}